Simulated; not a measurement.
{"formula": "HfTa3N6", "space_group": "P2_1/m", "property": "relaxed structure and formation energy", "method": {"name": "r²SCAN", "program": "dft", "known_error": "On compounds other than oxides and halides in our tests, it missed measured formation enthalpies by 0.06 eV per atom and volumes by 1.6% on average. Its competing phases and elements may have used any of our builds. Put on one zero, their energies agreed within 0.13 meV per atom in nine of ten, but about one magnetic run in fifty ended in another state."}, "notes": ["A learned potential took the relaxation's first steps, and DFT finished it. No distortion of lower symmetry was looked for, except any that an order of spins or orbitals brings, so the crystal may be unstable against one.", "The values with spin–orbit coupling rest on a further run, with no atom moved. All the others leave it out.", "The hull is built from a list of measured and predicted phases of these elements, in the same method. Most of those were relaxed by a learned potential and then loosely by DFT, which in a few left the potential's cell as it was.", "In our tests the cohesive energies of 22 transition metals missed by 0.4 eV per atom on average, and a compound carries its elements' errors in proportion.", "The states at the Fermi level are averaged over about 0.1 eV.", "A label such as Ta1 counts that element's sites, in the structure's order.", "The formation energy is relative to hcp Hf, bcc Ta and N₂ molecules.", "Our list of phases has no other structure of this formula, so none was compared."], "values": {"formation_energy_eV_per_atom": -1.378, "energy_above_hull_meV_per_atom": 44, "cohesive_energy_eV_per_atom": 7.27, "band_gap_eV": 0.0, "states_at_fermi_level_per_eV_per_atom": 0.2, "unenhanced_sommerfeld_coefficient_mJ_per_K2_per_mol_of_atoms": 0.48, "density_g_per_cm3": 12.29, "volume_Å3_per_atom": 10.88, "magnetic_order": "none", "formation_energy_with_spin_orbit_eV_per_atom": -1.372, "band_gap_with_spin_orbit_eV": 0.0, "states_at_fermi_level_with_spin_orbit_per_eV_per_atom": 0.21, "dimensions_of_bonding": 3, "is_polar": false, "nearest_neighbours_Å": {"Ta–N": 2.01, "Hf–N": 2.26}, "neighbours": {"Hf": "8 N at 2.26 to 2.39 Å, 7 Ta at 3.02 to 3.64 Å and 4 Hf (2 at 3.08 and 2 at 3.53 Å)", "Ta1": "6 N at 2.03 to 2.14 Å, 9 Ta (4 at 3.08 to 3.18 and 5 at 3.60 to 3.67 Å) and 3 Hf (1 at 3.23 and 2 at 3.47 Å) [TaN₆ octahedron, angles 84 to 98°]", "Ta2": "6 N at 2.02 to 2.17 Å, 9 Ta at 3.08 to 3.63 Å and 1 Hf at 3.11 Å [TaN₆ octahedron, angles 81 to 98°]", "Ta3": "7 N at 2.01 to 2.32 Å, 3 Hf (1 at 3.02 and 2 at 3.64 Å) and 8 Ta at 3.08 to 3.67 Å", "N1": "2 Ta at 2.21 Å and 3 Hf (1 at 2.26 and 2 at 2.27 Å)", "N2 and N3": "4 Ta at 2.02 to 2.20 Å", "N4": "3 Ta (2 at 2.08 and 1 at 2.32 Å) and 2 Hf at 2.34 Å", "N5": "3 Ta (1 at 2.01 and 2 at 2.05 Å) and 1 Hf at 2.36 Å", "N6": "3 Ta (2 at 2.13 and 1 at 2.14 Å) and 2 Hf at 2.39 Å"}, "lowest_mixture_of_other_formulas": [{"formula": "Ta3N5", "space_group": "Cmcm", "share_of_atoms": 0.667, "formation_energy_eV_per_atom": -1.274, "structure_is_from": "the Materials Project"}, {"formula": "Hf3N4", "space_group": "Pnma", "share_of_atoms": 0.233, "formation_energy_eV_per_atom": -1.873, "structure_is_from": "the Materials Project"}, {"formula": "TaN", "space_group": "P-62m", "share_of_atoms": 0.1, "formation_energy_eV_per_atom": -1.359, "structure_is_from": "the Materials Project"}], "energy_above_that_mixture_meV_per_atom": 44}, "structure": {"cell": {"a": 8.54, "b": 3.076, "c": 8.709, "beta": 107.98}, "sites": [["Hf", "2e", 0.0503, 0.25, 0.1915], ["Ta", "2e", 0.1679, 0.25, 0.5817], ["Ta", "2e", 0.4325, 0.25, 0.326], ["Ta", "2e", 0.685, 0.25, 0.0159], ["N", "2e", 0.1241, 0.25, 0.9635], ["N", "2e", 0.3986, 0.25, 0.5633], ["N", "2e", 0.474, 0.25, 0.1098], ["N", "2e", 0.7342, 0.25, 0.7685], ["N", "2e", 0.8006, 0.25, 0.2555], ["N", "2e", 0.921, 0.25, 0.5921]], "relaxed_in": "r²SCAN", "before_relaxation": {"source": "a calculated one from the Alexandria database", "space_group": "P2_1/m", "cell": {"a": 8.597, "b": 3.089, "c": 8.745, "beta": 108.01}, "sites": [["Hf", "2e", 0.0493, 0.25, 0.1912], ["Ta", "2e", 0.1678, 0.25, 0.5807], ["Ta", "2e", 0.4309, 0.25, 0.3262], ["Ta", "2e", 0.6846, 0.25, 0.0156], ["N", "2e", 0.1235, 0.25, 0.9635], ["N", "2e", 0.399, 0.25, 0.5646], ["N", "2e", 0.4752, 0.25, 0.1107], ["N", "2e", 0.7362, 0.25, 0.7684], ["N", "2e", 0.8015, 0.25, 0.2553], ["N", "2e", 0.9211, 0.25, 0.5937]]}}, "notes_on_the_results": {"notes": ["Through its 8 N, Hf shares faces with 2 Hf and 1 Ta, edges with 2 Hf and 6 Ta, and corners with 6 Ta. Through its 6 N, Ta1 shares edges with 3 Hf and 4 Ta, and corners with 2 Hf and 5 Ta (Ta–N–Ta 120 to 129°). Through its 6 N, Ta2 shares edges with 1 Hf and 6 Ta, and corners with 2 Hf and 4 Ta (Ta–N–Ta 120 to 138°). Through its 7 N, Ta3 shares a face with 1 Hf, edges with 2 Hf and 6 Ta, and corners with 2 Hf and 3 Ta.", "No lower state came from starting with parallel spins.", "Its electrons could fill whole bands, but these overlap the next by at least 1.20 eV."]}, "run_times": {"relaxation_and_ground_state": ["The learned potential PET-MAD, first guess at the structure, which DFT may not use (20 atoms): 20 s on 4 vCPUs (AMD EPYC).", "r²SCAN single point, 5 runs (20 atoms): from 19 s (144 k-points, spin-polarised, light settings) to 36 s (48 k-points, spin-polarised) on 4 vCPUs, summing to 2.3 min.", "r²SCAN relaxation (20 atoms, 180 k-points, 7 steps): 4 s on one H100 GPU.", "r²SCAN single point with band energies (20 atoms, 210 k-points, bands at 306 k-points): 3 s on one H100 GPU.", "r²SCAN single point with density of states (20 atoms, 108 k-points, 864-point k-mesh for the density of states): 37 s on 4 vCPUs (Intel Xeon Platinum 8375C).", "r²SCAN+SOC single point with density of states (20 atoms, 108 k-points, 864-point k-mesh for the density of states): 5 s on one H100 GPU.", "Together these used 13 vCPU-minutes and 12 s of an H100."]}}